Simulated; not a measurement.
{"material": "amorphous Si₀.₆Sr₀.₄O₁.₆ on 4H-SiC", "family": "amorphous insulators on GaN and silicon carbide", "design": {"channel": "4H-SiC", "host": "Si", "guest": "Sr", "share": 0.4, "nitrogen": 0}, "what": "one cell of amorphous Si₀.₆Sr₀.₄O₁.₆", "formula": "Sr17O69Si26", "method": "Quenched from the melt with the learned potential PET-MAD, which also gave the vibrations, and relaxed with its cell in r²SCAN (our DFT code). The gap with vibrations is from one snapshot, so its difference from the gap at rest is noisy. A gap is at Γ. It passes over one filled level for every 20 anions, and up to as many empty ones that are spread over fewer than ten atoms. The optical permittivity is from r²SCAN in VASP.", "check_against_measurements": {"summary": "Barriers for holes were compared with 18 photoemission values from three groups, mostly of simple oxides on GaN. A change of insulator within one group's values was 0.63 eV off, against 1.03 eV for predicting no change, but among the metal oxides alone it was hardly better than predicting no change. Barriers for electrons failed the same check (1.6 eV off, no better than no change), and oxynitrides, the interface's own dipole and the other properties are unchecked.", "properties": {"barrier for holes": {"bar": "missed, with an error in a change of 0.63 eV, where 0.5 was allowed and predicting no change gives 1.03", "least_change_taken_as_resolved": "0.65 eV"}}, "failed": {"barrier for electrons": "an error in a change of 1.63 eV, against a bar of 0.50 and 1.60 for predicting no change"}}, "known_limit": "Against 12 measured cases on GaN and SiC, ten of this method's conduction edges were within about 0.8 eV, as often high as low. MgO's was about 3 eV too low, and that of an oxide of Al and Ti 1.5 eV too high. So a change in the barrier for electrons between insulators was no better than predicting none.", "caveats": ["By our own rule, a cell is partly crystallised if its cations' strongest Bragg peak is over half a perfect crystal's. Glassy ones have 0.15 to 0.4 of it, and some lie between.", "The hybrid's gaps of these glasses can miss those of real films by about 2 eV either way. Silica's is 9.9 eV against a measured 8.9 (Afanas'ev and Stesmans, 2000), and MgO's barriers on GaN are 2.3 eV for holes and 0.1 for electrons, against a measured 1.2 and 2.8 (Supardan and colleagues, 2019)."], "quench_ps": 14.1, "partly_crystallised": false, "density_g_cm3": 3.122, "optical_permittivity_zz": 2.438, "gap_ev": {"r2scan": 4.441, "hse06": 5.44, "dielectric_dependent_pbe0": 7.715, "dielectric_dependent_pbe0_with_vibrations": 7.615}, "cations": {"Si": {"anions_around": 4.0, "median_bond_angstrom": 1.633}, "Sr": {"anions_around": 6.471, "median_bond_angstrom": 2.597}}, "largest_force_left_ev_angstrom": 0.041, "structure_from_learned_potential": {"lattice_angstrom": [[12.139, 0.0, 0.0], [0.0, 12.139, 0.0], [0.0, 0.0, 12.139]], "sites_fractional": [["O", 0.7795, 0.7452, 0.7096], ["O", 0.3421, 0.3536, 0.2678], ["O", 0.5969, 0.1842, 0.2229], ["Si", 0.9404, 0.4896, 0.6134], ["O", 0.176, 0.234, 0.1039], ["Sr", 0.3941, 0.549, 0.589], ["Si", 0.0931, 0.327, 0.151], ["O", 0.2108, 0.1021, 0.8076], ["Sr", 0.1019, 0.7208, 0.7104], ["Sr", 0.3457, 0.0189, 0.3705], ["O", 0.2362, 0.8417, 0.8407], ["O", 0.2474, 0.2758, 0.6353], ["O", 0.7231, 0.3574, 0.8218], ["O", 0.2354, 0.0486, 0.0075], ["O", 0.9737, 0.3637, 0.6302], ["Sr", 0.8121, 0.552, 0.8362], ["Si", 0.3806, 0.2322, 0.6039], ["Sr", 0.0728, 0.9604, 0.9073], ["O", 0.7641, 0.9292, 0.8335], ["Sr", 0.0937, 0.2597, 0.7711], ["O", 0.409, 0.6206, 0.1858], ["Si", 0.6271, 0.7332, 0.9558], ["Si", 0.4134, 0.6297, 0.0535], ["Si", 0.356, 0.6095, 0.3095], ["O", 0.2407, 0.6854, 0.5562], ["O", 0.6794, 0.0695, 0.5884], ["O", 0.1009, 0.9279, 0.6748], ["O", 0.0947, 0.042, 0.1759], ["Si", 0.6891, 0.2783, 0.9259], ["O", 0.6744, 0.2508, 0.4629], ["O", 0.3349, 0.7339, 0.3569], ["O", 0.7996, 0.4917, 0.6134], ["Si", 0.0145, 0.8027, 0.3597], ["O", 0.518, 0.9726, 0.2421], ["O", 0.9765, 0.57, 0.7091], ["O", 0.9815, 0.5624, 0.9472], ["Sr", 0.7492, 0.8895, 0.5098], ["O", 0.968, 0.2802, 0.1316], ["Si", 0.643, 0.7354, 0.7006], ["O", 0.6669, 0.1541, 0.8812], ["O", 0.5965, 0.8421, 0.6416], ["Si", 0.0563, 0.4583, 0.9589], ["O", 0.3018, 0.89, 0.5059], ["O", 0.4272, 0.5408, 0.395], ["O", 0.3519, 0.523, 0.9955], ["Sr", 0.4786, 0.3317, 0.8171], ["Si", 0.8461, 0.8502, 0.771], ["Si", 0.9252, 0.2495, 0.0035], ["Si", 0.3069, 0.106, 0.8997], ["O", 0.3306, 0.202, 0.4759], ["O", 0.9877, 0.1243, 0.6429], ["O", 0.1302, 0.7818, 0.0186], ["Sr", 0.7685, 0.0205, 0.0071], ["O", 0.4268, 0.1328, 0.6728], ["Si", 0.9092, 0.6544, 0.4385], ["Si", 0.7067, 0.5565, 0.5356], ["O", 0.6986, 0.0487, 0.3677], ["O", 0.5814, 0.3263, 0.9871], ["O", 0.599, 0.8586, 0.9887], ["O", 0.2201, 0.6383, 0.8694], ["O", 0.4066, 0.0187, 0.8807], ["O", 0.3511, 0.227, 0.9302], ["O", 0.9593, 0.6818, 0.3145], ["O", 0.793, 0.2676, 0.0181], ["Si", 0.2029, 0.1034, 0.1263], ["Si", 0.645, 0.1245, 0.4752], ["O", 0.1036, 0.4406, 0.083], ["O", 0.9424, 0.9223, 0.0642], ["O", 0.113, 0.196, 0.4719], ["O", 0.8851, 0.9237, 0.6581], ["O", 0.4549, 0.341, 0.5994], ["Sr", 0.43, 0.9276, 0.0633], ["O", 0.6247, 0.6233, 0.6231], ["Si", 0.9685, 0.9879, 0.176], ["O", 0.9454, 0.7819, 0.4789], ["Sr", 0.5102, 0.3545, 0.3959], ["O", 0.9954, 0.009, 0.4868], ["O", 0.9524, 0.8056, 0.833], ["Sr", 0.586, 0.0121, 0.7698], ["O", 0.168, 0.438, 0.8827], ["O", 0.9587, 0.1372, 0.947], ["O", 0.1417, 0.8051, 0.3878], ["Sr", 0.8024, 0.2298, 0.2786], ["Sr", 0.7867, 0.2742, 0.631], ["O", 0.314, 0.0937, 0.1948], ["O", 0.5972, 0.7073, 0.822], ["Si", 0.2366, 0.414, 0.3167], ["O", 0.8713, 0.0736, 0.1932], ["Si", 0.5817, 0.0732, 0.2928], ["O", 0.9679, 0.5487, 0.492], ["O", 0.3555, 0.4854, 0.7796], ["O", 0.2235, 0.3927, 0.452], ["O", 0.539, 0.6459, 0.0158], ["O", 0.9722, 0.8957, 0.2781], ["Si", 0.993, 0.1456, 0.5035], ["Si", 0.2787, 0.5182, 0.8794], ["Sr", 0.4307, 0.269, 0.1101], ["Si", 0.9985, 0.9851, 0.6218], ["O", 0.9815, 0.3482, 0.9267], ["Si", 0.2155, 0.2714, 0.5035], ["O", 0.3463, 0.7415, 0.0134], ["Sr", 0.9416, 0.726, 0.0474], ["O", 0.7776, 0.6533, 0.4648], ["O", 0.6442, 0.4776, 0.4584], ["O", 0.1194, 0.3576, 0.2763], ["Sr", 0.3017, 0.9581, 0.6959], ["Si", 0.23, 0.7555, 0.9399], ["O", 0.7509, 0.6903, 0.9745], ["O", 0.236, 0.546, 0.2954], ["Si", 0.2556, 0.7752, 0.4602], ["O", 0.8933, 0.2082, 0.4536], ["O", 0.5204, 0.1071, 0.4171]]}, "structure_after_r2scan": {"lattice_angstrom": [[11.691, 0.013, -0.051], [0.013, 12.583, 0.059], [-0.051, 0.059, 12.019]], "sites_fractional": [["O", 0.7523, 0.798, 0.6692], ["O", 0.3506, 0.3575, 0.2667], ["O", 0.5897, 0.0539, 0.1513], ["Si", 0.9135, 0.5057, 0.6446], ["O", 0.2075, 0.1929, 0.1578], ["Sr", 0.3902, 0.5737, 0.5817], ["Si", 0.1237, 0.2944, 0.1535], ["O", 0.2116, 0.1048, 0.8097], ["Sr", 0.0814, 0.7291, 0.701], ["Sr", 0.3652, 0.0369, 0.4109], ["O", 0.2215, 0.8458, 0.8419], ["O", 0.2697, 0.2755, 0.6383], ["O", 0.6936, 0.3625, 0.8564], ["O", 0.2371, 0.0382, 0.0132], ["O", 0.9227, 0.3795, 0.6478], ["Sr", 0.824, 0.5198, 0.8852], ["Si", 0.4034, 0.2161, 0.6246], ["Sr", 0.0649, 0.966, 0.8906], ["O", 0.7516, 0.9614, 0.8056], ["Sr", 0.0854, 0.2551, 0.7579], ["O", 0.3986, 0.6307, 0.1735], ["Si", 0.6443, 0.7256, 0.9654], ["Si", 0.4167, 0.6338, 0.0413], ["Si", 0.3436, 0.6184, 0.2974], ["O", 0.2358, 0.6959, 0.5575], ["O", 0.6479, 0.118, 0.5551], ["O", 0.1012, 0.9311, 0.6598], ["O", 0.0973, 0.0079, 0.1837], ["Si", 0.6825, 0.2735, 0.957], ["O", 0.6944, 0.2842, 0.4184], ["O", 0.3032, 0.733, 0.3425], ["O", 0.7696, 0.5301, 0.658], ["Si", 0.9776, 0.7882, 0.3598], ["O", 0.5529, 0.9405, 0.3475], ["O", 0.9709, 0.5676, 0.7447], ["O", 0.0032, 0.5384, 0.0039], ["Sr", 0.6978, 0.9186, 0.4998], ["O", 0.9975, 0.2527, 0.1174], ["Si", 0.6191, 0.7705, 0.7048], ["O", 0.66, 0.1583, 0.9063], ["O", 0.5412, 0.8687, 0.6671], ["Si", 0.0783, 0.441, 0.9688], ["O", 0.2891, 0.8885, 0.4901], ["O", 0.4309, 0.5626, 0.3826], ["O", 0.3539, 0.5333, 0.9781], ["Sr", 0.4663, 0.3603, 0.8715], ["Si", 0.834, 0.8872, 0.7365], ["Si", 0.9373, 0.244, 0.992], ["Si", 0.3082, 0.1006, 0.9054], ["O", 0.3972, 0.2585, 0.4883], ["O", 0.0206, 0.1333, 0.6093], ["O", 0.137, 0.763, 0.028], ["Sr", 0.7517, 0.0037, 0.0061], ["O", 0.3998, 0.0908, 0.6184], ["Si", 0.869, 0.6498, 0.4466], ["Si", 0.6694, 0.5702, 0.5712], ["O", 0.7215, 0.0769, 0.3516], ["O", 0.5854, 0.3124, 0.0432], ["O", 0.622, 0.841, 0.0154], ["O", 0.2164, 0.6485, 0.8521], ["O", 0.412, 0.018, 0.8804], ["O", 0.3553, 0.2133, 0.9492], ["O", 0.9314, 0.6645, 0.3238], ["O", 0.8063, 0.2685, 0.0295], ["Si", 0.2146, 0.0625, 0.1444], ["Si", 0.6512, 0.1651, 0.432], ["O", 0.1594, 0.3815, 0.0616], ["O", 0.9425, 0.9103, 0.0491], ["O", 0.1807, 0.186, 0.4566], ["O", 0.8799, 0.9598, 0.6242], ["O", 0.5017, 0.2657, 0.6986], ["Sr", 0.443, 0.9215, 0.0624], ["O", 0.5909, 0.6658, 0.6227], ["Si", 0.9645, 0.9667, 0.1663], ["O", 0.8855, 0.7816, 0.467], ["Sr", 0.5257, 0.3963, 0.3713], ["O", 0.0296, 0.0172, 0.4577], ["O", 0.9377, 0.8317, 0.7992], ["Sr", 0.5759, 0.0579, 0.7557], ["O", 0.1712, 0.4484, 0.8672], ["O", 0.9641, 0.1447, 0.9185], ["O", 0.1033, 0.7918, 0.4067], ["Sr", 0.8377, 0.2249, 0.2549], ["Sr", 0.7118, 0.3179, 0.6452], ["O", 0.3302, 0.0319, 0.209], ["O", 0.6128, 0.7244, 0.8296], ["Si", 0.2386, 0.4158, 0.3116], ["O", 0.8722, 0.0577, 0.1792], ["Si", 0.5995, 0.0415, 0.2822], ["O", 0.943, 0.5724, 0.527], ["O", 0.3594, 0.5001, 0.7634], ["O", 0.2318, 0.4001, 0.4508], ["O", 0.5507, 0.6363, 0.0143], ["O", 0.9477, 0.8665, 0.2592], ["Si", 0.0428, 0.1485, 0.4705], ["Si", 0.2767, 0.5335, 0.8602], ["Sr", 0.436, 0.2182, 0.1383], ["Si", 0.0102, 0.9988, 0.594], ["O", 0.9866, 0.3493, 0.9226], ["Si", 0.2583, 0.2842, 0.5014], ["O", 0.3597, 0.7435, 0.9902], ["Sr", 0.9521, 0.7148, 0.0774], ["O", 0.7354, 0.6175, 0.4585], ["O", 0.5882, 0.4715, 0.5487], ["O", 0.122, 0.3556, 0.27], ["Sr", 0.3127, 0.9329, 0.6924], ["Si", 0.2283, 0.7551, 0.934], ["O", 0.7685, 0.6744, 0.9849], ["O", 0.23, 0.5416, 0.2849], ["Si", 0.2366, 0.778, 0.4534], ["O", 0.9614, 0.2213, 0.4025], ["O", 0.5361, 0.1513, 0.343]]}, "run_times": ["r²SCAN and HSE06 on the channel's crystal in our DFT code (8 atoms): 8 s on 16 vCPUs (Intel Xeon).", "melt, quench and vibrations of the glass with PET-MAD, 6 runs (112 atoms): 1,061 to 1,990 s each on 4 vCPUs (AMD EPYC, Intel Xeon).", "r²SCAN relaxation of the glass in our DFT code, 6 runs (112 atoms): 178 to 519 s each on 16 vCPUs (AMD EPYC, Intel Xeon).", "levels of the glass in our DFT code, once with HSE06 and twice with dielectric-dependent PBE0, 6 runs (112 atoms): 252 to 807 s each on 16 vCPUs (AMD EPYC).", "melt and quench of the insulator on the channel with PET-MAD, 10 runs (284 atoms): 754 to 1,979 s each on 16 vCPUs (AMD EPYC, Intel Xeon).", "r²SCAN relaxation of the stack in our DFT code, 10 runs (380 atoms): 244 to 595 s each on 16 vCPUs (AMD EPYC, Intel Xeon)."]}